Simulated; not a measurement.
{"formula": "Sr2P2Se6", "space_group": "P2_1/c", "property": "Seebeck coefficient against doping and temperature", "of": {"carriers": "electrons"}, "method": {"name": "Boltzmann equation at a constant relaxation time, on HSE06's bands with spin–orbit coupling, as our own script fitted them to its levels and r²SCAN's", "program": "The DFT code and BoltzTraP2 26.3.1", "known_error": "In our only tests with gaps over 1 eV in r²SCAN, on three oxides and TiCoSb, whose gaps reach 2.2 eV, it fell short of all 14 measured coefficients, typically by a third. Our checks add no k-points between the lines that a note describes, so a value can occasionally be off by several times what they show, above all where many bands cross near an edge, as in a supercell."}, "notes": ["Each mass is that of one parabolic band with as many electrons and the same conductivity or Seebeck coefficient.", "The values without an axis are for grains of all orientations side by side. In so low a symmetry the axes are the conductivity's principal ones, which are found anew at each doping and temperature.", "While one sign of carrier conducts, the coefficient depends on how the relaxation time changes with energy, and not on its length. The second set of values has scattering in proportion to the density of states, which in doped crystals missed measurements by more, nearly always falling short, and sometimes had the wrong sign.", "The highest power factor is sought among the dopings of 10¹⁷ to 10²¹ per cm³ that give the coefficient the carriers' own sign, and leave the Fermi level within 0.5 eV of the gap.", "Doping only moves the Fermi level in the static crystal's bands, which is crude at 10²¹ per cm³. Phonon drag and polarons are left out, and whether the crystal can be so doped or so heated isn't calculated.", "The remaining notes are on the crystal's structure and ground state.", "The gap in r²SCAN+rVV10 is typically 20 to 30% too narrow, by our tests."], "values": {"net_doping_per_cm3": [1e+18, 1e+19, 1e+20, 1e+21], "seebeck_coefficient_microvolt_per_K": {"300 K": [-625, -427, -233, -78], "600 K": [-706, -508, -311, -126], "900 K": [-745, -546, -348, -154]}, "seebeck_coefficient_with_scattering_by_density_of_states_microvolt_per_K": {"300 K": [-588, -390, -194, -35], "600 K": [-661, -463, -266, -88], "900 K": [-709, -510, -313, -127]}, "seebeck_coefficient_by_axis_microvolt_per_K": {"best conducting": {"300 K": [-622, -424, -231, -79], "600 K": [-706, -507, -311, -126], "900 K": [-744, -545, -347, -152]}, "second": {"300 K": [-618, -420, -222, -82], "600 K": [-714, -515, -317, -121], "900 K": [-742, -543, -344, -144]}, "third": {"300 K": [-647, -449, -253, -66], "600 K": [-701, -503, -307, -134], "900 K": [-752, -554, -356, -169]}}, "conductivity_over_relaxation_time_1e18_per_ohm_m_s": {"300 K": [0.023, 0.23, 2.2, 19], "600 K": [0.019, 0.19, 1.9, 16], "900 K": [0.015, 0.15, 1.5, 13]}, "conductivity_over_relaxation_time_by_axis_1e18_per_ohm_m_s": {"best conducting": {"300 K": [0.046, 0.45, 4.4, 37], "600 K": [0.037, 0.37, 3.6, 31], "900 K": [0.03, 0.3, 3.0, 26]}, "second": {"300 K": [0.013, 0.13, 1.2, 11], "600 K": [0.0098, 0.098, 0.98, 8.7], "900 K": [0.0081, 0.081, 0.8, 7.0]}, "third": {"300 K": [0.011, 0.11, 1.1, 8.4], "600 K": [0.0097, 0.096, 0.94, 7.7], "900 K": [0.008, 0.08, 0.78, 6.9]}}, "fermi_level_above_the_conduction_band_bottom_eV": {"300 K": [-0.13, -0.07, 0.0, 0.11], "600 K": [-0.31, -0.19, -0.07, 0.08], "900 K": [-0.52, -0.34, -0.16, 0.05]}, "conductivity_mass_in_electron_masses": {"300 K": [1.2, 1.2, 1.3, 1.5], "600 K": [1.5, 1.5, 1.5, 1.8], "900 K": [1.8, 1.8, 1.8, 2.1]}, "seebeck_mass_in_electron_masses": {"300 K": [2.8, 2.8, 2.7, 2.7], "600 K": [2.6, 2.6, 2.6, 2.4], "900 K": [2.3, 2.3, 2.3, 2.1]}, "highest_power_factor_over_relaxation_time_1e10_W_per_m_K2_s": {"300 K": 14, "600 K": 28, "900 K": 33}, "doping_at_that_power_factor_per_cm3": {"300 K": 3e+20, "600 K": 5e+20, "900 K": 7e+20}, "seebeck_coefficient_at_that_power_factor_microvolt_per_K": {"300 K": -150, "600 K": -173, "900 K": -186}, "gap_of_these_bands_eV": 3.16}, "structure": {"cell": {"a": 6.984, "b": 7.794, "c": 11.883, "beta": 124.42}, "sites": [["Sr", "4e", 0.213, 0.1084, 0.2511], ["P", "4e", 0.1227, 0.6064, 0.0636], ["Se", "4e", 0.109, 0.1965, 0.9461], ["Se", "4e", 0.28, 0.6996, 0.959], ["Se", "4e", 0.3676, 0.0018, 0.7655]], "relaxed_in": "r²SCAN+rVV10", "starting_structure": "a measured one from the Crystallography Open Database"}, "ground_state": {"method": "r²SCAN+rVV10", "program": "dft", "energy_above_hull_meV_per_atom": 0, "magnetic_order": "none"}, "notes_on_the_results": {"notes": ["The bands are r²SCAN's, corrected by a fit to HSE06's own levels at 35 k-points. Near the edges the fit misses a point that is left out of it by about 3 meV, on average.", "The bands have a gap of 3.16 eV, against a gap of 2.57 eV in r²SCAN with spin–orbit coupling.", "Within 0.3 eV of their bottom, the conduction bands have minima at the zone-boundary point k = (0.5, 0, 0) (one valley) and at Γ (one valley, 0.19 eV higher). Here k is in the reciprocal axes of the conventional cell. Valleys with a barrier of under 15 meV between them count as one. Where two bands cross, the interpolation can make the crossing look like a valley.", "The sums count the calculated bands' states within 1.2 eV of the band edges, with BoltzTraP2's limit on the Fermi function's argument (fd._FD_XMAX) set to 60. For the second set, our script finds the mean squared velocity at each energy in bins of 0.005 meV, on up to eight randomly shifted k-meshes.", "BoltzTraP2 interpolated the bands from 773 k-points that symmetry leaves distinct, and misses further points near the edges by about 1 meV. The crystal's lattice planes lie up to 9.8 Å apart, so each k-point near a band edge was put on a line of 12 across the zone, at right angles to those planes. As a check, the sums were repeated with lines of half as many, and with a Fourier series that is smoother from one line to the next, each time with other random shifts. That changes the given tables of Seebeck coefficients and conductivities by 2% or less, with a coefficient's size taken as at least 86 μV/K and at most 500."]}, "run_times": {"this_property": ["r²SCAN single point (20 atoms, 24 k-points): 13 s on 4 vCPUs (AMD EPYC).", "r²SCAN single point (20 atoms, 72 k-points): 11 s on 16 vCPUs (AMD EPYC).", "r²SCAN single point with band energies, 3 runs (20 atoms, 24 k-points): from 7 s (bands at 15 k-points) to 18 s (bands at 55 k-points) on 16 vCPUs (AMD EPYC), summing to 38 s.", "r²SCAN+SOC single point with band energies, 17 runs (20 atoms, 24 k-points): from 21 s (bands at 5 k-points) to 6.2 min (bands at 61 k-points) on 16 vCPUs, summing to 36 min.", "Gaussian-process model of a hybrid's correction to the bands, 3 runs: 2 to 3 s each on 4 vCPUs (Intel Xeon), summing to 7 s.", "HSE06+SOC single point with band energies, 5 runs (20 atoms, 8 k-points, bands at 6 k-points, light settings): 2.0 to 3.4 min each on 32 vCPUs (AMD EPYC), summing to 14 min.", "BoltzTraP2, band interpolation and Boltzmann transport, 3 runs (20 atoms, 20 bands): from 13 s (641 irreducible k-points) to 18 s (773 irreducible k-points) on 4 vCPUs (AMD EPYC), summing to 48 s.", "BoltzTraP2, band interpolation and search for valleys (20 atoms, 20 bands, 289 irreducible k-points): 2 s on 4 vCPUs (AMD EPYC).", "Together these used 17 vCPU-hours."]}}